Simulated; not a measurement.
{"formula": "InAl3As4", "space_group": "P-43m", "property": "a dopant's or impurity's charge states, levels and formation energy", "of": {"defect": "Ge on Al's site"}, "series": ["Guests on Al's site in InAl3As4 (P-43m)", "Ge on Al's site in different crystals"], "results": {"r²SCAN": {"method": {"name": "r²SCAN supercell at one k-point, searched from several starting structures in PBEsol, corrected for its size, and set against HSE06's band edges, with the energies of the states that are stable or nearly so from a larger supercell of 96 atoms", "program": "VASP 6.6.1 for the supercells and the alignment of the band edges, and our DFT code for the host's permittivities, gap in HSE06 and competing phases, with our own scripts for the search, the relaxations and the size correction", "known_error": "As it's run here, 16 levels of single donors were 0.12 eV from measured ones on average, or 39% of their mean depth. It gave no value for 4 more, which may be the harder ones. The tests of the method as it's run here weren't blind: the calculation, and our rules for which values count, were refined after results on those cases had been seen, though nothing was fitted to them. With earlier builds and no larger supercell, a blind test missed our pass mark on 20 donors, whose depths were 0.15 eV from measured ones on average (75% of the mean depth). Formation energies were checked only for 8 interstitial 3d metals in Si, and were 0.43 eV (16%) from measured ones on average, and mostly too low.", "formation_energies": "They are VASP's, all shifted by under 0.01 eV, which is our DFT code's difference from it on single points at a charge of +1, each with its own elements. That is because VASP's PAW files here are lighter."}, "values": {"host_band_gap_in_HSE06_eV": 2.15, "stable_charges": null, "transition_levels": [{"charges": "+1/0", "above_valence_band_eV": null, "below_conduction_band_eV": null}, {"charges": "0/-1", "above_valence_band_eV": null, "below_conduction_band_eV": null}], "formation_energy_with_fermi_level_at_valence_band_top_eV": {"+1": -0.59, "0": null, "-1": 3.02}, "formation_energy_with_fermi_level_in_mid_gap_eV": null, "growth_for_these_energies": {"favours_the_defect": "most", "chemical_potentials_from_elements_at_0_K_eV": {"Ge": 0.0, "Al": -1.13}, "in_equilibrium_with": ["the phases into which the crystal would decompose, in its place", "solid GeAs from the Materials Project", "solid AlAs from the Materials Project"]}, "unpaired_electrons": {"+1": 0, "0": 1, "-1": 0}}, "bader_charges": {"method": "Bader's partition of r²SCAN's density in our DFT code, on VASP's structures and spins, in units of e. They are usually much smaller than formal charges.", "by_the_cell's_charge": {"+1": {"guest": 0.57, "atom_that_it_replaces": 2.09, "nearest_neighbours": [{"element": "As", "count": 4, "mean_charge": -1.27, "in_the_perfect_crystal": -1.78}]}, "−1": {"guest": 0.45, "atom_that_it_replaces": 2.09, "nearest_neighbours": [{"element": "As", "count": 4, "mean_charge": -1.49, "in_the_perfect_crystal": -1.78}]}}}, "second_code": {"method": "Our DFT code repeated the stable states in r²SCAN as single points on VASP's structures and spins, with its own PAW files and its own energies of the elements. It then searched each for a lower electronic state, with the spin free and the atoms held. The structures, the band edges, any change in a larger supercell and any hydrogen-like estimate are taken from the first calculation, so those aren't checked. For a localised carrier only the closed shell at its structure was repeated, since its energy is taken from that.", "search_by_charge": {"+1": "It found no state more than 0.05 eV lower.", "−1": "It found no state more than 0.05 eV lower."}}}, "HSE06": {"method": {"name": "HSE06 supercell at one k-point, with the atoms relaxed from where r²SCAN left them after a search in PBEsol, and corrected for its size, with r²SCAN's changes of energy in a larger supercell of 96 atoms", "program": "Our DFT code, after the semilocal runs in VASP 6.6.1, with our own scripts for the search, the relaxations and the size correction", "known_error": "As it's run here, 19 levels of single donors were 0.10 eV from measured ones on average, or 32% of their mean depth. It gave no value for 1 more, which may be the harder ones. The tests of the method as it's run here weren't blind: the calculation, and our rules for which values count, were refined after results on those cases had been seen, though nothing was fitted to them. With an earlier build of VASP, no larger supercell and the atoms held, a blind test missed our pass mark on 20 donors, whose depths were 0.13 eV from measured ones on average (59% of the mean depth)."}, "values": {"host_band_gap_eV": 2.15, "stable_charges": [1, 0, -1], "transition_levels": [{"charges": "+1/0", "above_valence_band_eV": 1.69, "below_conduction_band_eV": 0.46}, {"charges": "0/-1", "above_valence_band_eV": 2.0, "below_conduction_band_eV": 0.15}], "capture_of_a_carrier": {"charge_before": 0, "captures": "hole", "zero_phonon_line_eV": 1.69, "relaxation_energy_eV": 0.22, "mean_phonon_energy_meV": 28, "huang_rhys_factor": 7.8, "classical_barrier_to_nonradiative_capture_eV": 2.48, "emission_peak_if_radiative_eV": 1.47, "emission_width_at_300_K_eV": 0.26}}}, "DD-RSH-CAM": {"method": {"name": "DD-RSH-CAM supercell at one k-point, with the atoms relaxed from where r²SCAN left them after a search in PBEsol, and corrected for its size, with r²SCAN's changes of energy in a larger supercell of 96 atoms", "program": "Our DFT code, after the semilocal runs in VASP 6.6.1, with our own scripts for the search, the relaxations and the size correction", "known_error": "As it's run here, 20 levels of single donors were 0.15 eV from measured ones on average, or 50% of their mean depth, and mostly too deep. The tests of the method as it's run here weren't blind: the calculation, and our rules for which values count, were refined after results on those cases had been seen, though nothing was fitted to them. With an earlier build of VASP, no larger supercell and the atoms held, a blind test missed our pass mark on 17 donors, whose depths were 0.19 eV from measured ones on average (79% of the mean depth)."}, "values": {"host_band_gap_eV": 2.26, "stable_charges": [1, 0, -1], "transition_levels": [{"charges": "+1/0", "above_valence_band_eV": 1.78, "below_conduction_band_eV": 0.48}, {"charges": "0/-1", "above_valence_band_eV": 2.09, "below_conduction_band_eV": 0.16}], "capture_of_a_carrier": {"charge_before": 0, "captures": "hole", "zero_phonon_line_eV": 1.78, "relaxation_energy_eV": 0.22, "mean_phonon_energy_meV": 28, "huang_rhys_factor": 7.8, "classical_barrier_to_nonradiative_capture_eV": 2.83, "emission_peak_if_radiative_eV": 1.56, "emission_width_at_300_K_eV": 0.26}}}}, "agreement": "The functionals HSE06 and DD-RSH-CAM agree that this defect can turn positive (a donor level) or negative (an acceptor level), and that it is stable at a charge of +1, 0 and −1. A level counts here however deep it is, and needn't dope the crystal. The defect has no settled list of charges in r²SCAN. Of the levels that can be compared, (0/−1) differs most: HSE06 and DD-RSH-CAM put it 93% and 92% of the way up their gaps, and differ by 1% of the gap. Levels that aren't settled in r²SCAN are left out of this comparison, and may differ more. These results aren't independent: the hybrids start from r²SCAN's structures and spins, or from each other's, and try no other charge, and r²SCAN takes HSE06's band edges.", "formation_energy_from_the_elements_in_mid_gap": {"about": "The guest comes from its element at 0 K, and any atom that it replaces returns to its own, so no compound limits their chemical potentials. The Fermi level is in the middle of HSE06's gap, and each method has its own lowest charge there. The elements have r²SCAN's structures and magnetic orders in each method, but for weak moments and moves worth under 0.05 eV, and any change that r²SCAN found in a larger supercell is added in each. Unless it's noted otherwise, the r²SCAN and rev-vdW-DF2 values are VASP's, shifted by our DFT code's difference from it on single points in r²SCAN. The HSE06 value comes from the same code and supercells as its levels, with no dispersion forces. The rev-vdW-DF2 value comes from single points in VASP on r²SCAN's structures and spins, at each charge within 0.5 eV of the lowest in r²SCAN. HSE06's and rev-vdW-DF2's formation energies haven't been checked against measurements.", "r²SCAN": {"no_value": "It isn't settled in this method."}, "HSE06": {"program": "our DFT code", "charge": 1, "energy_eV": 1.57, "by_charge_with_fermi_level_at_valence_band_top_eV": {"+1": 0.5, "0": 2.19, "−1": 4.19}}, "rev-vdW-DF2": {"no_value": "It isn't settled in this method."}}, "explaining_quantities": {"about": "These are for the first supercell, and the charges that came out stable, except those whose energy is only an estimate. Each functional relaxes from the last one's structure, and stops once it's predicted to gain under 8 meV more (16 in r²SCAN, after its first step), so distances may be a few hundredths of an Å off its own minimum, or still the last one's. One k-point can split bonds that should be equal, by as much as 6% for a soft centre in a narrow gap, and so a splitting of that size doesn't show a real distortion. A guest's move off its site may be false too. Orbitals are Kohn–Sham ones at the supercell's one k-point, which misses the band edges, and count from that functional's own valence-band top with no correction for the cell's charge, so they aren't transition levels. The nearest atoms needn't all be bonded.", "host_band_edges_on_r²SCAN's_structure_with_the_mean_potentials_aligned": {"r²SCAN": {"valence_band_top_eV": 0.0, "conduction_band_bottom_eV": 1.87}, "HSE06": {"valence_band_top_eV": -0.21, "conduction_band_bottom_eV": 1.94}}, "host_static_permittivity_in_r²SCAN_principal_values": [11.2, 11.2, 11.2], "r²SCAN": {"moments_and_shares": "within VASP's atomic spheres", "nearest_atoms_of_the_replaced_atom_Å": {"As": [2.47, 2.47, 2.47, 2.47]}, "by_charge": {"+1": {"is_settled": false, "no_atom_moved_in_this_functional": true, "nearest_atoms_Å": {"As": [2.47, 2.47, 2.47, 2.47]}, "guest_off_its_site_Å": 0.01, "largest_move_of_a_host_atom_Å": 0.05, "the_cell's_moment_μB": 0, "highest_filled_orbital": {"eV": -0.5, "percent_on_the_guest": 0}, "lowest_empty_orbital": {"eV": 1.69, "percent_on_the_guest": 29}}, "0": {"is_settled": false, "nearest_atoms_Å": {"As": [2.55, 2.55, 2.55, 2.55]}, "guest_off_its_site_Å": 0.0, "largest_move_of_a_host_atom_Å": 0.09, "percent_of_the_trapped_carrier_on_the_guest": 28}, "-1": {"is_settled": false, "nearest_atoms_Å": {"As": [2.63, 2.63, 2.64, 2.65]}, "guest_off_its_site_Å": 0.02, "largest_move_of_a_host_atom_Å": 0.2, "the_cell's_moment_μB": 0, "highest_filled_orbital": {"eV": 1.53, "percent_on_the_guest": 27}, "lowest_empty_orbital": {"eV": 2.21, "percent_on_the_guest": 8}}}}, "HSE06": {"moments_and_shares": "Hirshfeld's and Voronoi's, in our DFT code", "nearest_atoms_of_the_replaced_atom_Å": {"As": [2.47, 2.47, 2.47, 2.47]}, "by_charge": {"+1": {"nearest_atoms_Å": {"As": [2.46, 2.46, 2.46, 2.47]}, "guest_off_its_site_Å": 0.0, "largest_move_of_a_host_atom_Å": 0.04, "the_cell's_moment_μB": 0, "highest_filled_orbital": {"eV": -0.55, "percent_on_the_guest": 0}, "lowest_empty_orbital": {"eV": 2.13, "percent_on_the_guest": 14}}, "0": {"no_atom_moved_in_this_functional": true, "nearest_atoms_Å": {"As": [2.55, 2.55, 2.55, 2.55]}, "guest_off_its_site_Å": 0.01, "largest_move_of_a_host_atom_Å": 0.09, "the_cell's_moment_μB": 1, "moment_on_the_guest_μB": 0.14, "highest_filled_orbital": {"eV": 1.58, "percent_on_the_guest": 15}, "lowest_empty_orbital": {"eV": 2.15, "percent_on_the_guest": 14}}, "-1": {"nearest_atoms_Å": {"As": [2.63, 2.63, 2.64, 2.65]}, "guest_off_its_site_Å": 0.03, "largest_move_of_a_host_atom_Å": 0.2, "the_cell's_moment_μB": 0, "highest_filled_orbital": {"eV": 1.58, "percent_on_the_guest": 15}, "lowest_empty_orbital": {"eV": 2.5, "percent_on_the_guest": 5}}}}, "DD-RSH-CAM": {"moments_and_shares": "Hirshfeld's and Voronoi's, in our DFT code", "nearest_atoms_of_the_replaced_atom_Å": {"As": [2.47, 2.47, 2.47, 2.47]}, "by_charge": {"+1": {"no_atom_moved_in_this_functional": true, "nearest_atoms_Å": {"As": [2.47, 2.47, 2.47, 2.47]}, "guest_off_its_site_Å": 0.01, "largest_move_of_a_host_atom_Å": 0.05, "the_cell's_moment_μB": 0, "highest_filled_orbital": {"eV": -0.55, "percent_on_the_guest": 0}, "lowest_empty_orbital": {"eV": 2.25, "percent_on_the_guest": 13}}, "0": {"no_atom_moved_in_this_functional": true, "nearest_atoms_Å": {"As": [2.55, 2.55, 2.55, 2.55]}, "guest_off_its_site_Å": 0.0, "largest_move_of_a_host_atom_Å": 0.09, "the_cell's_moment_μB": 1, "moment_on_the_guest_μB": 0.14, "highest_filled_orbital": {"eV": 1.59, "percent_on_the_guest": 15}, "lowest_empty_orbital": {"eV": 2.29, "percent_on_the_guest": 13}}, "-1": {"no_atom_moved_in_this_functional": true, "nearest_atoms_Å": {"As": [2.63, 2.63, 2.64, 2.65]}, "guest_off_its_site_Å": 0.02, "largest_move_of_a_host_atom_Å": 0.2, "the_cell's_moment_μB": 0, "highest_filled_orbital": {"eV": 1.6, "percent_on_the_guest": 15}, "lowest_empty_orbital": {"eV": 2.59, "percent_on_the_guest": 5}}}}}, "structure": {"host": {"relaxed_in": "r²SCAN", "relaxed_by": "our DFT code", "cell": {"a": 5.781}, "sites": [["In", "1a", 0, 0, 0], ["Al", "3c", 0, 0.5, 0.5], ["As", "4e", 0.2605, 0.2605, 0.2605]], "starting_structure": "an ordered model of a disordered alloy, made by putting other elements into a structure from the Materials Project or the Crystallography Open Database and relaxing it with the learned potential PET-OMat"}, "defect_in_r²SCAN": {"supercell_vectors_Å": [[-5.781, -5.781, 5.781], [-5.781, 5.781, 5.781], [-5.781, 0.0, -11.561]], "the_16_nearest_atoms_from_the_guest_by_charge_Å": {"+1, not settled": [["As", 1.5, 1.39, 1.4], ["As", -1.49, 1.39, -1.39], ["As", -1.49, -1.39, 1.4], ["As", 1.5, -1.39, -1.39], ["Al", -2.89, -2.89, -0.04], ["Al", 2.89, -2.89, 0.04], ["Al", -2.89, 0.04, 2.9], ["Al", -2.89, 2.9, 0.03], ["Al", -2.89, -0.03, -2.9], ["Al", 2.9, 2.89, -0.03], ["Al", 2.89, 0.04, -2.9], ["Al", 2.9, -0.04, 2.9], ["In", -0.03, -2.9, -2.9], ["In", 0.04, -2.9, 2.91], ["In", -0.02, 2.9, 2.91], ["In", 0.03, 2.91, -2.91]], "0, not settled": [["As", -1.55, -1.44, 1.42], ["As", 1.55, -1.44, -1.42], ["As", -1.57, 1.42, -1.43], ["As", 1.57, 1.42, 1.43], ["In", 0.01, 2.89, -2.9], ["In", -0.01, 2.89, 2.9], ["In", -0.02, -2.9, -2.9], ["Al", -2.91, 0.0, 2.89], ["In", 0.03, -2.9, 2.9], ["Al", 2.92, 0.0, -2.89], ["Al", 2.91, 2.9, 0.0], ["Al", -2.91, 2.9, 0.0], ["Al", 2.91, -2.91, 0.01], ["Al", -2.91, -2.91, -0.01], ["Al", -2.92, -0.01, -2.91], ["Al", 2.92, -0.01, 2.91]], "-1, not settled": [["As", 1.61, -1.5, -1.44], ["As", -1.61, -1.5, 1.44], ["As", -1.66, 1.44, -1.47], ["As", 1.66, 1.45, 1.47], ["In", 0.03, 2.86, 2.87], ["In", -0.02, 2.85, -2.88], ["In", 0.0, -2.92, 2.88], ["In", 0.01, -2.92, -2.89], ["Al", -2.93, -0.05, 2.88], ["Al", 2.93, -0.05, -2.89], ["Al", -2.94, 2.9, -0.02], ["Al", 2.94, 2.9, 0.02], ["Al", -2.94, 0.0, -2.91], ["Al", 2.95, 0.0, 2.91], ["Al", 2.94, -2.94, -0.03], ["Al", -2.94, -2.95, 0.02]]}}}, "notes": {"on all the methods": ["Charges from +1 to −1 were calculated, in a supercell of 48 atoms whose images lie 10.0 Å apart. There, at one mean-value k-point, away from Γ, VASP relaxed 21 defect structures with PBEsol, and then, with r²SCAN, the best at each charge that the defect held. A relaxation stops, often at its first step in the second functional, once it is predicted to gain under 4 meV more in the first or 8 meV in the second (16 after its first step), and that gain is counted. One that runs out of steps may have up to 50 meV left. The size correction (after Kumagai and Oba) uses a static permittivity of 11.2. Of the structures in PBEsol, 12 began from random distortions, at charges of +1, 0 and −1. Where PBEsol left other forms near the best there, the lowest few were relaxed in r²SCAN too. That stage found no clearly lower state that is counted.", "Only the nearest neighbours are listed, so longer bonds may be left out.", "Every value leaves out spin–orbit coupling, which in r²SCAN narrows the host's gap by 0.10 eV (5%).", "The host was relaxed with its symmetry kept. On a coarser k-mesh that both codes took, VASP's gap with the supercell's PAW files differs from our DFT code's in HSE06 by +0.001 eV (+0.0%), and in DD-RSH-CAM by +0.015 eV (+0.7%).", "DD-RSH-CAM's share of exact exchange comes from the electronic permittivity in r²SCAN, and wasn't made self-consistent. Fitted to the screening in the random-phase approximation on r²SCAN's bands, its inverse range is 1.19 Å⁻¹.", "The search can still miss a lower structure. In 91 settled defects of a random sample, twelve further random starting structures at each charge that they held lowered the least energy at some Fermi level by over 0.1 eV in 11, in r²SCAN's first supercell. The median of those falls was 0.4 eV (17% of the gap), and the largest 1.9 eV. Counting unstable charges too, 27 of 424 states fell by over 0.1 eV. This record's values include no such further random structures.", "To scale any error here, 0.1 eV is 4.6% of this crystal's gap in HSE06. The tests and other runs of ours that the methods' notes cite mostly used earlier builds of the programs."], "on r²SCAN": ["Aligned by the mean electrostatic potential, HSE06's valence-band top lies 0.21 eV below r²SCAN's, and its conduction-band bottom 0.07 eV above r²SCAN's, whose gap is 1.87 eV with the supercell's settings. Unless it is said below, a deep level stays put while those edges move, so its depth changes by that edge's shift.", "With r²SCAN, VASP also relaxed the states that are stable or nearly so in a larger supercell, of 96 atoms whose images lie 14.2 Å apart, and corrected them likewise. That changed their energies by 0.00 eV at +1, −0.03 eV at 0, −0.04 eV at 0 with the electron trapped and −0.03 eV at −1. The results include those changes, while the structures and the relaxation that follows a capture are the first cell's. Any other charge takes the change of the nearest one that was repeated without a trapped carrier. Counting from the valence-band top, the first cell alone gave (+1/0) at 1.51 eV; (0/−1) unsettled at 2.12 eV. Not all of that is settled.", "The charges' crossing (+1/−1) lies 1.80 eV above the valence-band top.", "At a charge of +1, it has 4 As at 2.47 Å, where Al had 4 As at 2.47 Å. At a charge of −1, it has 4 As at 2.64 Å, where Al had 4 As at 2.47 Å. At a charge of 0 the defect has the localised electron. 28% of its orbital is on one Ge, with 48% in all on four As nearby. The Ge's 4 bonds to As, of 2.47 Å, lengthen by 0.08 Å.", "These energies put the crystal 11 meV per atom above its competing phases of other formulas, which is within the functional's error, so it is taken as level with them, which narrows the chemical potentials' range or fixes them.", "The following capture's numbers are only for information, and aren't settled, since the energy of one of its two charges isn't. At a charge of 0 the defect can capture a hole from the valence-band top, which frees 1.47 eV. The atoms then move, by 1.9 amu^½ Å in mass-weighted distance, and give 0.20 eV to phonons, so the emission peaks at 1.27 eV. Of that relaxation, 0.04 eV is the correction for the cell's size, mostly for the ions' polarisation beyond it. The motion and its forces are only those within the cell. By the forces that set off that motion, the phonons' mean energy is 28 meV, and so the Huang–Rhys factor is 7.3. That makes the band 0.18 eV wide at half its height in the cold, and 0.25 eV at 300 K. The two states' parabolas cross 2.0 eV up, which is the classical barrier to capture without light. Any error in HSE06's gap passes into these energies.", "At a charge of 0 the electron is loosely trapped. In our tests such ones came out up to 1.1 eV deeper than in HSE06, so that charge's energy and levels aren't settled. That charge may be the lowest in mid-gap, so the energy there isn't settled.", "These numbers aren't settled, and are only for information. The charges that came out stable are +1, 0 and −1. With the Fermi level at the valence-band top, the formation energy came out at 0.89 eV at a charge of 0. A localised carrier's energy is from an orbital of the distorted cell without it, and moves with its band edge from r²SCAN to HSE06. Counted from the valence-band top, the runs put the level (+1/0) at 1.47 eV and the level (0/−1) at 2.13 eV. In mid-gap the formation energy came out at 0.49 eV.", "With the Fermi level less than 0.59 eV above the valence-band top its energy is below zero, so it would form until it had pushed the Fermi level back.", "The chemical potentials rest on energies at 0 K in r²SCAN, by our DFT code, of the elements, the host and any competing phases, each relaxed within its symmetry and searched for lower magnetic states in small cells. Those phases were picked from lists of known and predicted crystals by earlier calculations and learned potentials' estimates, so one may have been missed. Unmeasured cells that seem to be only the host with a little of the guest weren't counted.", "The formation energy depends only on the difference between the two chemical potentials, and other pairs may give the same."], "on HSE06": ["Our DFT code then relaxed the perfect cell and four of the defect's structures in HSE06, on the same lattice. The perfect cell's atoms moved by up to 0.01 Å, which gained 0.00 eV, and the defect's structures were given the same moves beforehand. The valence-band top and the gap of 2.15 eV are HSE06's by our DFT code for the crystal's own cell, whose atoms were relaxed likewise, but on a k-mesh and with its symmetry kept. That hardly changed the gap.", "At each structure's end our DFT code searched for a lower electronic state, with the net spin free. The atoms were held in that search, so it can miss a state that is lower only once they have moved. For the states that count it found none more than 0.03 eV lower.", "With r²SCAN, VASP also relaxed the states that are stable or nearly so in a larger supercell, of 96 atoms whose images lie 14.2 Å apart, and corrected them likewise. That changed their energies by 0.00 eV at +1, −0.04 eV at 0 and −0.03 eV at −1. HSE06 wasn't run in that cell, and its energies at those charges are given the same changes. Any other charge takes the change of the nearest one that was repeated without a trapped carrier. Where its own electron is spread and not trapped, that state takes the change of the one without it.", "As the Fermi level rises through the gap, the defect's charge goes from +1 to 0, then −1. (+1/0) lies 1.69 eV above the valence-band top and 0.46 eV below the conduction-band bottom. (0/−1) lies 2.00 eV above the valence-band top and 0.15 eV below the conduction-band bottom.", "Counting from the valence-band top, the study from r²SCAN's energies, in the same gap, has (+1/0) at 1.47 eV; (0/−1) unsettled at 2.13 eV. That study's energy at a charge of 0 isn't plain r²SCAN's, whose self-interaction tends to spread a carrier. The trapped electron's energy is taken from its orbital, as calculated in the same structure without that carrier. Not all of that study's levels are settled.", "At a charge of +1, it has 4 As at 2.46 Å, where Al had 4 As at 2.47 Å. At a charge of 0, with one unpaired electron and 60% of the atoms' spin on one Ge and four As, it has 4 As at 2.55 Å, where Al had 4 As at 2.47 Å. At a charge of −1, it has 4 As at 2.64 Å, where Al had 4 As at 2.47 Å.", "The defect's own relaxation in HSE06 gained 0.00 eV at +1, 0.00 eV at 0 and 0.01 eV at −1. With self-interaction taken out, the study in r²SCAN traps an electron 0.68 eV from the conduction-band bottom, at a charge of 0. Methods can differ by half an eV or more on such a carrier, even on one structure.", "At a charge of 0 the defect can capture a hole from the valence-band top, which frees 1.69 eV. The atoms then move, by 1.9 amu^½ Å in mass-weighted distance, and give 0.22 eV to phonons, so the emission peaks at 1.47 eV. Of that relaxation, 0.04 eV is the correction for the cell's size, mostly for the ions' polarisation beyond it. The motion and its forces are only those within the cell. By the forces that set off that motion, the phonons' mean energy is 28 meV, and so the Huang–Rhys factor is 7.8. That makes the band 0.18 eV wide at half its height in the cold, and 0.26 eV at 300 K. The two states' parabolas cross 2.5 eV up, which is the classical barrier to capture without light. Any error in HSE06's gap passes into these energies. Stiff modes rule the phonons' mean energy, so the Huang–Rhys factor is a lower bound. This hybrid's light, as it's calculated here, wasn't checked against measurement."], "on DD-RSH-CAM": ["Our DFT code then relaxed the perfect cell and four of the defect's structures in DD-RSH-CAM, on the same lattice. The perfect cell's atoms hardly moved. The valence-band top and the gap of 2.26 eV are DD-RSH-CAM's by our DFT code for the crystal's own cell, whose atoms were relaxed likewise, but on a k-mesh and with its symmetry kept. That hardly changed the gap. DD-RSH-CAM's share of exact exchange falls from 100% at short range to 11% at long range, which is the inverse of the crystal's electronic permittivity, and is half way between at 0.4 Å.", "At each structure's end our DFT code searched for a lower electronic state, with the net spin free. The atoms were held in that search, so it can miss a state that is lower only once they have moved. For the states that count it found none more than 0.03 eV lower.", "With r²SCAN, VASP also relaxed the states that are stable or nearly so in a larger supercell, of 96 atoms whose images lie 14.2 Å apart, and corrected them likewise. That changed their energies by 0.00 eV at +1, −0.04 eV at 0 and −0.03 eV at −1. DD-RSH-CAM wasn't run in that cell, and its energies at those charges are given the same changes. Any other charge takes the change of the nearest one that was repeated without a trapped carrier. Where its own electron is spread and not trapped, that state takes the change of the one without it.", "As the Fermi level rises through the gap, the defect's charge goes from +1 to 0, then −1. (+1/0) lies 1.78 eV above the valence-band top and 0.48 eV below the conduction-band bottom. (0/−1) lies 2.09 eV above the valence-band top and 0.16 eV below the conduction-band bottom.", "Counting from the valence-band top, the study from r²SCAN's energies, in HSE06's gap of 2.2 eV, has (+1/0) at 1.47 eV; (0/−1) unsettled at 2.13 eV. That puts (+1/0) 0.68 eV below HSE06's conduction-band bottom. That study's energy at a charge of 0 isn't plain r²SCAN's, whose self-interaction tends to spread a carrier. The trapped electron's energy is taken from its orbital, as calculated in the same structure without that carrier. Not all of that study's levels are settled.", "At a charge of +1, it has 4 As at 2.47 Å, where Al had 4 As at 2.47 Å. At a charge of 0, with one unpaired electron and 59% of the atoms' spin on one Ge and four As, it has 4 As at 2.55 Å, where Al had 4 As at 2.47 Å. At a charge of −1, it has 4 As at 2.64 Å, where Al had 4 As at 2.47 Å.", "The defect's own relaxation in DD-RSH-CAM gained 0.00 eV at +1, 0.00 eV at 0 and 0.00 eV at −1. With self-interaction taken out, the study in r²SCAN traps an electron 0.68 eV from the conduction-band bottom, at a charge of 0. Methods can differ by half an eV or more on such a carrier, even on one structure.", "At a charge of 0 the defect can capture a hole from the valence-band top, which frees 1.78 eV. The atoms then move, by 1.9 amu^½ Å in mass-weighted distance, and give 0.22 eV to phonons, so the emission peaks at 1.56 eV. Of that relaxation, 0.04 eV is the correction for the cell's size, mostly for the ions' polarisation beyond it. The motion and its forces are only those within the cell. By the forces that set off that motion, the phonons' mean energy is 28 meV, and so the Huang–Rhys factor is 7.8. That makes the band 0.18 eV wide at half its height in the cold, and 0.26 eV at 300 K. The two states' parabolas cross 2.8 eV up, which is the classical barrier to capture without light. Any error in DD-RSH-CAM's gap passes into these energies. Stiff modes rule the phonons' mean energy, so the Huang–Rhys factor is a lower bound. This hybrid's light, as it's calculated here, wasn't checked against measurement."]}, "run_times": ["HSE06 single point, with a search for lower states, in our DFT code, 2 runs (48 atoms): 124 to 132 s each on 8 vCPUs (AMD EPYC, Intel Xeon).", "HSE06 relaxation, with a search for lower states, in our DFT code, 5 runs (48 atoms): 80 to 407 s each on 8 vCPUs (AMD EPYC, Intel Xeon).", "HSE06 band edges of the host in our DFT code, 2 runs (8 atoms): 7 to 12 s each on 16 vCPUs (AMD EPYC).", "HSE06 relaxation of the host's own cell in our DFT code (8 atoms): 13 s on 8 vCPUs (AMD EPYC).", "DD-RSH-CAM single point, with a search for lower states, in our DFT code, 2 runs (48 atoms): 121 to 162 s each on 8 vCPUs (AMD EPYC, Intel Xeon).", "DD-RSH-CAM relaxation, with a search for lower states, in our DFT code, 5 runs (48 atoms): 56 to 1,068 s each on 8 vCPUs (AMD EPYC, Intel Xeon).", "DD-RSH-CAM band edges of the host in our DFT code, 2 runs (8 atoms): 8 to 15 s each on 16 vCPUs (AMD EPYC).", "DD-RSH-CAM relaxation of the host's own cell in our DFT code (8 atoms): 19 s on 8 vCPUs (AMD EPYC).", "HSE06 single point of a reference in our DFT code, 2 runs (1 to 2 atoms): 11 to 16 s each on 8 vCPUs (AMD EPYC).", "r²SCAN single point, with a search for lower states, in our DFT code, 4 runs (48 atoms): 37 to 89 s each on 8 vCPUs (AMD EPYC, Intel Xeon).", "r²SCAN single point of a reference in our DFT code, 2 runs (1 to 2 atoms): 2 to 4 s each on 8 vCPUs (AMD EPYC)."]}